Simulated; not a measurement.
{"formula": "Ti2Zn2In", "space_group": "Cmmm", "property": "magnetic ground state among collinear orders", "method": {"name": "r²SCAN", "program": "dft", "known_error": "On metals with no moment on V to Ni or in an f shell in our tests, it told rightly whether a magnet has a net moment or is an antiferromagnet in 4 of 7, gave moments to 7 of 18 that have no magnetic order, and made weak magnets' moments several times too large. Its competing phases and elements may have used any of our builds. Put on one zero, their energies agreed within 0.13 meV per atom in nine of ten, but about one magnetic run in fifty ended in another state."}, "notes": ["The moments are spins alone, and a site's is that within a sphere whose radius is about 0.4 of its atom's shortest bond."], "caution": "Some of these results are doubtful; see the notes after them.", "structure": {"cell": {"a": 4.211, "b": 13.232, "c": 2.969}, "sites": [["Ti", "4i", 0, 0.1173, 0], ["Zn", "4j", 0, 0.2963, 0.5], ["In", "2c", 0.5, 0, 0.5]], "relaxed_in": "r²SCAN", "starting_structure": "a calculated one from the Alexandria database"}, "values": {"magnetic_order": "antiferromagnetic", "kind_of_order_is_decided_in_this_method": false, "net_moment_μB_per_formula_unit": 0.0, "site_moments_μB": {"Ti": [0.47, -0.47]}, "list_of_orders": [{"order": "the ground state's order (spins opposed in none of the Ti–Ti pairs at 2.98 Å, all at 3.13 Å and all at 4.05 Å)", "energy_meV_per_magnetic_atom": -1.9}, {"order": "no moments", "energy_meV_per_magnetic_atom": 0}]}, "ground_state": {"method": "r²SCAN", "program": "dft", "energy_above_hull_meV_per_atom": 41}, "notes_on_the_results": {"notes": ["By their coarse meshes of k-points, the list's energies can be several meV off.", "The magnetic order is undecided, since the lowest states are too close to rank with confidence. The values are for one of them. Spins are parallel out to 2.97 Å, and opposed in all of the Ti–Ti pairs at 3.10 Å and in all at 4.09 Å. The spins form alternating (010) layers, 3.1 to 3.5 Å apart. Only some starts reach its moments, and DFT often gives such a metal moments that the real one lacks, so this one's may not be real.", "This is the lowest state found from 15 collinear starts. The list's distances and energies, per Ti, are from rougher runs with fewer k-points, on the structure relaxed from parallel spins. With the two compared states relaxed and with the full k-points, this state lies 1.5 meV per Ti below the state without moments."]}}